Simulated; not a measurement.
{"formula": "Ge2SeS", "space_group": "Pmc2_1", "property": "point defect", "of": {"defect": "N on Se's site"}, "method": {"name": "r²SCAN+rVV10 supercell at one k-point, searched from several starting structures in PBEsol, corrected for its size, and set against HSE06's band edges", "program": "VASP 6.6.1, with our DFT code for the band edges and the permittivity, and pydefect 0.10.1 for the correction", "known_error": "Twenty-four acceptors' levels were 0.26 eV from measured ones on average, and mostly too deep, and localised holes were up to 0.8 eV too deep; formation energies were 0.5 eV off for Schottky and Frenkel pairs, nearly all in halides, and a like calculation of neutral oxygen vacancies was 0.8 eV off."}, "notes": ["Charges from +1 to −1 were calculated, in a supercell of 48 atoms whose images lie 9.7 Å apart. There, at one mean-value k-point, away from Γ, VASP relaxed seven defect structures with PBEsol, and then, with r²SCAN+rVV10, the best at each charge that the defect held. A relaxation stops, often at its first step in the second functional, once it is predicted to gain under 4 meV more in the first or 8 meV in the second, and that gain is counted. One that runs out of steps may have up to 50 meV left. The size correction (after Kumagai and Oba) uses a static permittivity of 17 to 22 by axis.", "N₂ is taken as no richer than at 1000 K and 1 bar, and all else is at 0 K.", "Only the nearest neighbours are listed, so longer bonds may be left out.", "The remaining notes are on the crystal's structure and ground state.", "The gap in r²SCAN+rVV10 is typically 20 to 30% too narrow, by our tests."], "caution": "Some of these results are doubtful; see the notes after them.", "values": {"host_band_gap_eV": 1.55, "stable_charges": [0, -1], "further_charges_may_be_stable": true, "transition_levels": [{"charges": "0/-1", "above_valence_band_eV": 0.27, "below_conduction_band_eV": 1.28}], "formation_energy_with_fermi_level_at_valence_band_top_eV": {"0": 2.16, "-1": 2.42}, "formation_energy_with_fermi_level_in_mid_gap_eV": 1.65, "growth_for_these_energies": {"favours_the_defect": "most", "chemical_potentials_from_elements_at_0_K_eV": {"N": -1.03, "Se": -0.48}, "in_equilibrium_with": ["the phases into which the crystal would decompose, in its place", "elemental Ge", "N₂ gas at 1000 K and 1 bar", "solid GeS₂ from the Materials Project"]}, "unpaired_electrons": {"0": 1, "-1": 0}}, "structure": {"cell": {"a": 3.703, "b": 4.499, "c": 10.748}, "sites": [["Ge", "2a", 0, 0.1086, 0], ["Ge", "2b", 0.5, 0.3558, 0.2485], ["Se", "2a", 0, 0.2617, 0.7685], ["S", "2b", 0.5, 0.2392, 0.4682]], "relaxed_in": "r²SCAN+rVV10", "starting_structure": "a calculated one from the Materials Project"}, "ground_state": {"method": "r²SCAN+rVV10", "program": "our DFT code", "energy_above_hull_meV_per_atom": 31, "magnetic_order": "none"}, "notes_on_the_results": {"notes": ["Aligned by the mean electrostatic potential, HSE06's valence-band top lies 0.11 eV below r²SCAN+rVV10's, and its conduction-band bottom 0.21 eV above r²SCAN+rVV10's, whose gap is 1.24 eV with the supercell's settings. Unless it is said below, a deep level stays put while those edges move, so its depth changes by that edge's shift.", "At the level (0/−1) the hole is localised on and around one Ge (one with 1 N and 2 S neighbours), though it is at the point of spreading. Its energy is taken from the orbital that it empties, in the distorted cell with that orbital filled, since r²SCAN would spread it out, and moves with the valence-band top from r²SCAN to HSE06. In our tests holes that spread this far over their neighbours came out 0.2 to 0.3 eV too deep in a cell of the usual size. So this acceptor may really be shallow. It isn't known whether the defect can turn positive, since no starting structure put a second hole into the first one's distortion.", "At a charge of −1, it has 3 Ge at 1.93 Å, where Se had 3 Ge at 2.54 to 2.58 Å, and lies 0.5 Å off the site. At a charge of 0 the defect has the localised hole. 23% of its orbital is on one Ge, with 14% on one N nearby. The Ge's bond to N, of 1.92 Å, shortens by 0.02 Å, and its 2 bonds to S, of 2.53 Å, shorten by 0.13 Å. The Ge moves 0.19 Å relative to those neighbours.", "These energies put the crystal 31 meV per atom above its competing phases of other formulas, so it is taken as level with them, which narrows the chemical potentials' range or fixes them.", "The following capture's numbers are only for information, and aren't settled, since the carrier is loosely trapped, and in GaN such a one's emission came out 0.8 eV too low. At a charge of 0 the defect can capture an electron from the conduction-band bottom, which frees 1.29 eV. The atoms then move, by 2.9 amu^½ Å in mass-weighted distance, and give 0.29 eV to phonons, so the emission peaks at 1.00 eV. Of that relaxation, 0.07 eV is the correction for the cell's size, mostly for the ions' polarisation beyond it. The motion and its forces are only those within the cell. By the forces that set off that motion, the phonons' mean energy is 35 meV, and so the Huang–Rhys factor is 8.2. That makes the band 0.24 eV wide at half its height in the cold, and 0.31 eV at 300 K. The two states' parabolas cross 0.87 eV up, which is the classical barrier to capture without light. Any error in HSE06's gap passes into these energies."]}, "run_times": {"this_property": ["Our DFT code, r²SCAN single point, 2 runs (8 atoms): 10 s (60 k-points) and 10 s (210 k-points) on 4 vCPUs (Intel Xeon 6975P-C).", "Our DFT code, r²SCAN single point with band energies, 5 runs (8 atoms): from 6 s (60 k-points, bands at 10 k-points) to 17 s (60 k-points, bands at 84 k-points) on 4 vCPUs, summing to 50 s.", "Our DFT code, HSE06 single point with band energies (8 atoms, 96 k-points, bands at 4 k-points): 69 s on 16 vCPUs (AMD EPYC).", "Our DFT code, r²SCAN DFPT Γ-point phonons, permittivity and Born charges with their ground state (8 atoms, 120 k-points, 360-point k-mesh for the density and further k-points of its own for the field's response): 1.8 min on 16 vCPUs (AMD EPYC).", "pydefect, finite-size charge corrections, 12 runs: 2 to 5 s each on 4 vCPUs (AMD EPYC), summing to 39 s.", "Its runs, timed or not, include those on the perfect crystal, and any on an element, but not those behind its hull of competing phases."]}}